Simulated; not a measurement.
{"formula": "RbK2GdF6", "space_group": "C2/m", "property": "relaxed structure and formation energy", "method": {"name": "r²SCAN", "program": "dft", "known_error": "On oxides and halides in our tests, it missed measured formation enthalpies by 0.07 eV per atom and volumes by 1% on average. Its competing phases and elements may have used any of our builds. Put on one zero, their energies agreed within 0.13 meV per atom in nine of ten, but about one magnetic run in fifty ended in another state."}, "notes": ["A learned potential took the relaxation's first steps, and DFT finished it. No distortion of lower symmetry was looked for, except any that an order of spins or orbitals brings, so the crystal may be unstable against one.", "The hull is built from a list of measured and predicted phases of these elements, in the same method. Most of those were relaxed by a learned potential and then loosely by DFT, which in a few left the potential's cell as it was.", "A label such as F1 counts that element's sites, in the structure's order.", "The formation energy is relative to bcc Rb, bcc K, ferromagnetic hcp Gd and F₂ molecules.", "Our list of phases has no other structure of this formula, so none was compared.", "The gap of a halide in r²SCAN is typically 25 to 35% too narrow, by our tests.", "r²SCAN can choose the wrong magnetic order, or give one to a crystal that really has none."], "caution": "Some of these results are doubtful; see the notes after them.", "values": {"formation_energy_eV_per_atom": -3.499, "energy_above_hull_meV_per_atom": 54, "cohesive_energy_eV_per_atom": 4.67, "band_gap_eV": 6.03, "gap_is_direct": true, "least_direct_gap_eV": 6.03, "density_g_per_cm3": 3.53, "volume_Å3_per_atom": 20.48, "magnetic_order": "ferromagnetic", "kind_of_order_is_decided_in_this_method": false, "net_moment_μB_per_formula_unit": 7.0, "dimensions_of_bonding": 3, "is_polar": false, "nearest_neighbours_Å": {"Gd–F": 2.22, "K–F": 2.61, "Rb–F": 2.72}, "neighbours": {"Rb": "6 F (4 at 2.72 and 2 at 2.86 Å) [RbF₆ octahedron, angles 82 to 98°]", "K": "5 F (1 at 2.61, 2 at 2.66 and 2 at 2.72 Å) [distorted KF₅ square pyramid]", "Gd": "6 F at 2.22 Å [GdF₆ octahedron]", "F1": "1 Gd at 2.22 Å, 1 K at 2.61 Å and 1 Rb at 2.86 Å", "F2": "1 Gd at 2.22 Å, 2 K at 2.66 and 2.72 Å and 1 Rb at 2.72 Å"}, "shortest_distances_of_other_pairs_Å": {"K–Gd": 3.81, "Rb–K": 3.89}, "lowest_mixture_of_other_formulas": [{"formula": "K2GdF5", "space_group": "Pnma", "share_of_atoms": 0.4, "formation_energy_eV_per_atom": -3.719, "structure_is_from": "the Materials Project"}, {"formula": "Rb2GdF5", "space_group": "Pnma", "share_of_atoms": 0.4, "formation_energy_eV_per_atom": -3.698, "structure_is_by_analogy": true}, {"formula": "KF", "space_group": "Fm-3m", "share_of_atoms": 0.2, "formation_energy_eV_per_atom": -2.929, "structure_is_from": "the Materials Project"}], "energy_above_that_mixture_meV_per_atom": 54}, "structure": {"cell": {"a": 11.291, "b": 6.633, "c": 6.584, "beta": 123.82}, "sites": [["Rb", "2a", 0, 0, 0], ["K", "4i", 0.2471, 0, 0.7111], ["Gd", "2d", 0, 0.5, 0.5], ["F", "4i", 0.2898, 0, 0.143], ["F", "8j", 0.0833, 0.2686, 0.3672]], "relaxed_in": "r²SCAN", "before_relaxation": {"source": "a calculated one from the Open Quantum Materials Database", "space_group": "C2/m", "cell": {"a": 10.953, "b": 6.384, "c": 6.545, "beta": 124.18}, "sites": [["Rb", "2a", 0, 0, 0], ["K", "4i", 0.2474, 0, 0.7217], ["Gd", "2d", 0, 0.5, 0.5], ["F", "4i", 0.284, 0, 0.14], ["F", "8j", 0.0825, 0.2637, 0.3641]]}}, "notes_on_the_results": {"notes": ["The lowest orders that were compared lie within 1 meV per magnetic atom of each other, so in this method the crystal would order only below about 10 K, if at all, unless other pairs of spins couple more strongly.", "The magnetic order is undecided, since the lowest states are too close to rank with confidence.", "The gap depends on the order: in r²SCAN and on the same k-points, another state, with opposed spins and no net moment, has a gap that is 0.06 eV wider.", "The band gap is direct, at Γ. Both edges of the gap belong to the majority spin."]}, "run_times": {"relaxation_and_ground_state": ["The learned potential PET-OMat, first guess at the structure, which DFT may not use (10 atoms): 8 s on 4 vCPUs (AMD EPYC).", "r²SCAN single point, 9 runs (spin-polarised): from 8 s (10 atoms, 36 k-points, light settings) to 30 s (20 atoms, 18 k-points, light settings) on 4 vCPUs (Intel Xeon), summing to 2.4 min.", "r²SCAN single point, 5 runs (spin-polarised): from 7 s (20 atoms, 18 k-points, light settings) to 27 s (20 atoms, 108 k-points) on 16 vCPUs (Intel Xeon), summing to 77 s.", "r²SCAN relaxation (10 atoms, 48 k-points, spin-polarised, 5 steps): 17 s on 16 vCPUs (Intel Xeon).", "r²SCAN single point with band energies, 2 runs (10 atoms, 6×6×6 k-mesh, spin-polarised): 26 s (bands at 27 k-points) and 27 s (bands at 117 k-points) on 16 vCPUs (Intel Xeon).", "Together these used 49 vCPU-minutes."]}}